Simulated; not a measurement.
{"formula": "Sr11Cd6Sb12", "space_group": "C2/m", "property": "band gap", "method": {"name": "HSE06, without phonons or spin–orbit coupling, but for the values that name the coupling", "program": "dft", "known_error": "In our tests on 27 semiconductors to which it gave under 1 eV, HSE06 missed the measured gap by 0.2 eV on average."}, "notes": ["The change that spin–orbit coupling makes to the gap is from HSE06 made self-consistent with it.", "HSE06's band edges weren't searched for again with the coupling, so its gap with that may really be narrower.", "In our tests on 16 gaps under 4 eV, HSE06 with the coupling was 0.2 eV narrower than measured on average, and it can be 1 eV narrower in an ionic crystal.", "Coordinates of k are in the reciprocal axes of the conventional cell."], "caution": "The crystal's structure or ground state is in some doubt; see the notes after the results.", "structure": {"cell": {"a": 32.944, "b": 4.776, "c": 12.617, "beta": 109.83}, "sites": [["Sr", "2a", 0, 0, 0], ["Sr", "4i", 0.0189, 0, 0.681], ["Sr", "4i", 0.1138, 0, 0.5062], ["Sr", "4i", 0.1261, 0, 0.0163], ["Sr", "4i", 0.2, 0, 0.343], ["Sr", "4i", 0.2785, 0, 0.1328], ["Cd", "4i", 0.2188, 0, 0.6677], ["Cd", "4i", 0.3998, 0, 0.255], ["Cd", "4i", 0.4527, 0, 0.7547], ["Sb", "4i", 0.0894, 0, 0.2329], ["Sb", "4i", 0.1495, 0, 0.7833], ["Sb", "4i", 0.2951, 0, 0.8646], ["Sb", "4i", 0.3088, 0, 0.4685], ["Sb", "4i", 0.4536, 0, 0.1161], ["Sb", "4i", 0.457, 0, 0.499]], "relaxed_in": "r²SCAN+rVV10", "starting_structure": "a measured one from the Crystallography Open Database"}, "values": {"band_gap_eV": 0.78, "gap_type": "indirect, but nearly direct", "valence_top_at": "Γ", "conduction_bottom_at": "zone-boundary point k = (1, 0, −0.5)", "least_direct_gap_eV": 0.8, "least_direct_gap_at": "Γ", "band_gap_with_spin_orbit_eV": 0.63, "least_direct_gap_with_spin_orbit_eV": 0.65}, "ground_state": {"method": "r²SCAN+rVV10", "program": "dft", "energy_above_hull_meV_per_atom": 0, "band_gap_eV": 0.53, "band_gap_with_spin_orbit_eV": 0.41, "magnetic_order": "none"}, "notes_on_the_results": {"notes": ["At their nearest, the two edges' k-points lie 0.27 Å⁻¹ apart.", "The remaining notes are on the crystal's structure and ground state.", "The ground state's band edges weren't searched for again with spin–orbit coupling, so its gap with that may be too wide."]}, "run_times": {"this_property": ["HSE06 single point with band energies, 2 runs (29 atoms, 10 k-points): 44 s (bands at 1 k-point) and 45 s (bands at 3 k-points) on 32 vCPUs (AMD EPYC).", "HSE06+SOC single point with band energies (29 atoms, 10 k-points, bands at 1 k-point): 3.5 min on 32 vCPUs (AMD EPYC).", "Together these used 2.7 vCPU-hours."]}}